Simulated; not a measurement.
{"film": "amorphous In–Ga–Zn oxide (In:Ga:Zn = 1:2:1)", "defect": "two H in an oxygen vacancy", "method": "Plane-wave PAW DFT in VASP 6.6.1, with the potentials In_d, Ga_d_GW, Zn, O and H, at 450 eV, in a periodic amorphous cell of about 72 metal atoms, made self-consistent at the one k-point (¼, ¼, ¼). Each run begins with a rough one in PBEsol, which in a charged cell gives a BRMIX warning, as it starts from neutral atoms. Every run is a single point at a structure that r²SCAN relaxed in our DFT code, in a cell that a learned potential had quenched. A defect's structure is a minimum from a search about one site. It needn't be the lowest there, nor its charge the stable one. The cell has one defect for about 100 O, and a uniform background cancels any charge. Its O are matched to the perfect film's by the least movement, which also names any vacant site, and a distance from the defect is from the nearest of that site and its H. r²SCAN and LAK are meta-GGAs, and HSE06 is a screened hybrid. A shift is a core electron's binding energy, as XPS sees it, less its element's mean in the perfect cell. An initial-state shift has no hole, and is that of the depth of r²SCAN's 1s level, for the metals too. A shift with the hole comes from the cost in total energy of taking an electron from one atom's O 1s, In 3d, Ga 2p or Zn 2p shell and out of the cell, while the valence electrons relax, without spin, and the atoms and the other core electrons are held. That cost less the 1s level's depth is set against its mean over eight O, or two atoms of that metal, drawn at random from the perfect cell, and the difference is added to the initial-state shift. A defect's cell is aligned with the perfect one on the levels of the half of the atoms that lie furthest from the defect. The atoms described are any hydroxyl's O, the nearest metal to any H on metal and, where electrons are trapped, the nearby metal or pair of metals whose spheres gain most s electrons in r²SCAN. Beside an H, those must also match the metals that hold the electrons in our DFT code. If that leaves no O or no metal, the most changed one is added, which is that within 4 Å whose 1s level the defect moves most, up or down. In, Ga and Zn count as bonded to O within 2.65, 2.35 and 2.5 Å, and to H within 2.45, 2.2 and 2.25, and H to O within 1.3. Sites with no such form, which can be most of them, give no value. Two sites that lead to one form count once, and a quantity is over those that have it in all its methods.", "film's_making": "The film is modelled by 8 cubic, periodic and stoichiometric cells of 171 atoms, with no surface and no hydrogen of their own. A learned potential cooled each from a melt, at 10 K/ps from 1,900 to 700 K, at no pressure. r²SCAN relaxed the cells to zero pressure, though a cube keeps a shear stress of about 1 GPa, and aged them: it put a vacancy (neutral, and +2) or a proton at each O, or a hydride beside each metal atom, relaxed, undid that and relaxed again, and kept any form that was over 0.04 eV lower with no O–O or metal–metal bond. A wider search can still find lower ones. A sputtered or ALD film isn't made so, and its structure may differ.", "known_errors": "An initial-state shift can have the wrong sign beside a defect: in our first 450 or so defects, r²SCAN's hole added 0.4 to 1.0 eV at a hydroxyl, and took 0.3 to 1.0 eV from a metal with trapped electrons, 0.2 ± 0.1 from a hydride's metal and 0.1 ± 0.2 from an O beside a vacancy. Beside a charged defect that was alone, with no free carriers, the shifts would be roughly 0.2 eV higher for each positive charge and lower for each negative one, which can be 100% of them, and that isn't added. The few drawn atoms leave the zero of the shifts with a hole unsure by about 0.04 eV, or 8% of a shift of 0.5 eV. In five defects' cells, a cutoff of 600 eV or four k-points moved r²SCAN's shifts by at most 0.01 eV, or 2% of their mean size. Between gases, such shifts were within about 5% of those of PySCF with all electrons, though each metal had only two or three gases. No larger cell was tried, and no second code has repeated a film.", "lab_check": "Against hydroxyls' measured O 1s shifts in eight crystalline hydroxides and oxyhydroxides, r²SCAN's were 14% (0.16 eV) off on average, mostly too small, which passes our bar of 25%. LAK's and HSE06's were 12% off. In amorphous InGaZnO₄, ZnGa₂O₄ and ZnAl₂O₄, seven separations of O 1s from a metal's line, less the same in that metal's own oxide, were 92% (0.23 eV) off in r²SCAN, which misses that bar, though the sources themselves scatter by 0.1 to 0.3 eV. The shifts of metal–metal bonds in GaSe and InSe had the right sign and were 33% too small, but are too few for a test. No shift at a vacancy or a hydride was checked.", "summary_of": "XPS shifts", "density_g/cm³": 5.66, "cells": 8, "the Ga 2p shift of the nearest metal to an H on metal at charge +2, with the hole, in eV": {"values": 4, "how_many_of_those_are_of_a_form_that": {"leaves a lasting rearrangement of the film": 1}, "mean": {"r²SCAN": 0.04, "LAK": 0.03, "HSE06": 0.03}, "standard_deviation": {"r²SCAN": 0.17, "LAK": 0.17, "HSE06": 0.18}, "least": {"r²SCAN": -0.2, "LAK": -0.19, "HSE06": -0.23}, "most": {"r²SCAN": 0.18, "LAK": 0.17, "HSE06": 0.16}}, "the Ga 2p shift of the nearest metal to an H on metal at charge 0, with the hole, in eV": {"values": 9, "how_many_of_those_are_of_a_form_that": {"leaves a lasting rearrangement of the film": 3}, "mean": {"r²SCAN": -0.07, "LAK": -0.08, "HSE06": -0.08}, "standard_deviation": {"r²SCAN": 0.22, "LAK": 0.22, "HSE06": 0.24}, "least": {"r²SCAN": -0.39, "LAK": -0.39, "HSE06": -0.44}, "most": {"r²SCAN": 0.25, "LAK": 0.22, "HSE06": 0.28}, "mean_by_the_atom's_neighbours,_or_for_a_hydroxyl's_H_by_its_O's": {"3 O and 1 H (5 values)": {"r²SCAN": -0.02, "LAK": -0.04, "HSE06": -0.02}, "4 O and 1 H (4 values)": {"r²SCAN": -0.14, "LAK": -0.13, "HSE06": -0.16}}}, "the O 1s shift of a hydroxyl's O at charge +2, with the hole, in eV": {"values": 8, "how_many_of_those_are_of_a_form_that": {"leaves a lasting rearrangement of the film": 2}, "mean": {"r²SCAN": 1.47, "LAK": 1.6, "HSE06": 1.49}, "standard_deviation": {"r²SCAN": 0.42, "LAK": 0.43, "HSE06": 0.43}, "least": {"r²SCAN": 0.86, "LAK": 0.98, "HSE06": 0.85}, "most": {"r²SCAN": 2.08, "LAK": 2.23, "HSE06": 2.1}}, "the O 1s shift of the most changed O within 4 Å at charge 0, with the hole, in eV": {"values": 8, "how_many_of_those_are_of_a_form_that": {"leaves a lasting rearrangement of the film": 3}, "mean": {"r²SCAN": -0.34, "LAK": -0.34, "HSE06": -0.35}, "standard_deviation": {"r²SCAN": 0.4, "LAK": 0.41, "HSE06": 0.42}, "least": {"r²SCAN": -0.78, "LAK": -0.83, "HSE06": -0.84}, "most": {"r²SCAN": 0.27, "LAK": 0.27, "HSE06": 0.29}}, "the Zn 2p shift of the nearest metal to an H on metal at charge 0, with the hole, in eV": {"values": 4, "how_many_of_those_are_of_a_form_that": {"leaves a lasting rearrangement of the film": 2}, "mean": {"r²SCAN": 0.13, "LAK": 0.11, "HSE06": 0.12}, "standard_deviation": {"r²SCAN": 0.4, "LAK": 0.46, "HSE06": 0.4}, "least": {"r²SCAN": -0.34, "LAK": -0.44, "HSE06": -0.36}, "most": {"r²SCAN": 0.49, "LAK": 0.5, "HSE06": 0.47}}, "the change from the perfect film in the mean initial-state shift of the O other than a hydroxyl's within 4 Å of the defect at charge +2, in eV": {"values": 8, "how_many_of_those_are_of_a_form_that": {"leaves a lasting rearrangement of the film": 2}, "mean": {"r²SCAN": 0.19}, "standard_deviation": {"r²SCAN": 0.09}, "least": {"r²SCAN": 0.07}, "most": {"r²SCAN": 0.36}}, "the change from the perfect film in the mean initial-state shift of the O within 4 Å of the defect at charge 0, in eV": {"values": 8, "how_many_of_those_are_of_a_form_that": {"leaves a lasting rearrangement of the film": 3}, "mean": {"r²SCAN": 0.01}, "standard_deviation": {"r²SCAN": 0.05}, "least": {"r²SCAN": -0.06}, "most": {"r²SCAN": 0.08}}, "the change from the perfect film in the number of the cell's O other than a hydroxyl's with an initial-state shift of over +0.8 eV at charge +2": {"values": 8, "how_many_of_those_are_of_a_form_that": {"leaves a lasting rearrangement of the film": 2}, "mean": {"r²SCAN": 1.5}, "standard_deviation": {"r²SCAN": 1.2}, "least": {"r²SCAN": 0.0}, "most": {"r²SCAN": 3.0}}, "the change from the perfect film in the number of the cell's O with an initial-state shift of over +0.8 eV at charge 0": {"values": 8, "how_many_of_those_are_of_a_form_that": {"leaves a lasting rearrangement of the film": 3}, "mean": {"r²SCAN": 0.0}, "standard_deviation": {"r²SCAN": 1.07}, "least": {"r²SCAN": -2.0}, "most": {"r²SCAN": 1.0}}}